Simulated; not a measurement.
{"formula": "Li3SmSb2", "space_group": "P-3m1", "property": "point defect", "of": {"defect": "Sm vacancy"}, "method": {"name": "r²SCAN supercell at one k-point, searched from several starting structures in PBEsol, corrected for its size, and set against HSE06's band edges", "program": "VASP 6.6.1, with our DFT code for the band edges and the permittivity, and pydefect 0.10.1 for the correction", "known_error": "This sort of defect wasn't checked systematically, but donors' levels deeper than 0.1 eV were 0.4 eV from measured ones on average, and anion vacancies' 0.6 eV; formation energies were 0.5 eV off for Schottky and Frenkel pairs, nearly all in halides, and a like calculation of neutral oxygen vacancies was 0.8 eV off; those tests had no host whose gap r²SCAN closes."}, "notes": ["Charges from +1 to −3 were calculated, in a supercell of 54 atoms whose images lie 10.7 Å apart. There, at one mean-value k-point, away from Γ, VASP relaxed eleven defect structures with PBEsol, and then, with r²SCAN, the best at each charge that the defect held. A relaxation stops, often at its first step in the second functional, once it is predicted to gain under 4 meV more in the first or 8 meV in the second, and that gain is counted. One that runs out of steps may have up to 50 meV left. The size correction (after Kumagai and Oba) uses a static permittivity of 26 to 29 by axis, from our DFT code's perturbation theory with r²SCAN. That functional gives this crystal next to no gap, so the permittivity is a rough one, from a coarse k-mesh that avoids the points of high symmetry, and with the response to a field in HSE06.", "At a charge of −1 or above, the vacancy's holes can bond the anions around it in many ways. So further starting structures brought those anions together, or moved one towards the empty site. The most promising new structures, if any, were also relaxed in r²SCAN, and count where it finds them clearly lower. A still lower one isn't ruled out.", "The remaining notes are on the crystal's structure and ground state.", "Sm is calculated as trivalent, with its 4f electrons held in the core, so their moment and levels are left out. Its PAW file is pslibrary's, regenerated with an added f projector that was set by agreement with VASP.", "The ground state's values with spin–orbit coupling are our DFT code's without it, plus the changes that VASP finds in r²SCAN, since our DFT code can't add it with our PAW files that hold 4f electrons in the core."], "caution": "Some of these results are doubtful; see the notes after them.", "values": {"stable_charges": [0, -1, -2, -3], "further_charges_may_be_stable": true, "transition_levels": [{"charges": "0/-1", "above_valence_band_eV": 0.0, "below_conduction_band_eV": 0.07, "kind": "shallow acceptor"}, {"charges": "-1/-2", "above_valence_band_eV": 0.02, "below_conduction_band_eV": 0.06, "kind": "shallow acceptor"}, {"charges": "-2/-3", "above_valence_band_eV": 0.04, "below_conduction_band_eV": 0.03, "kind": "shallow acceptor"}], "formation_energy_with_fermi_level_at_valence_band_top_eV": {"0": 1.5, "-1": 1.51, "-2": 1.53, "-3": 1.57}, "formation_energy_with_fermi_level_in_mid_gap_eV": 1.45, "growth_for_these_energies": {"favours_the_defect": "most", "chemical_potentials_from_elements_at_0_K_eV": {"Sm": -2.96}, "in_equilibrium_with": ["elemental Sb", "solid Li₂Sb from the Materials Project"]}, "opposite_growth": {"chemical_potentials_from_elements_at_0_K_eV": {"Sm": -0.33}, "in_equilibrium_with": ["solid Li₃Sb from the Materials Project", "solid LiSmSb from OQMD"], "adds_to_formation_energy_eV": 2.63}}, "structure": {"cell": {"a": 4.567, "c": 7.279}, "sites": [["Li", "1a", 0, 0, 0], ["Li", "2d", "1/3", "2/3", 0.1463], ["Sm", "1b", 0, 0, 0.5], ["Sb", "2d", "1/3", "2/3", 0.7526]], "relaxed_in": "r²SCAN", "starting_structure": "a calculated one from the Materials Project"}, "ground_state": {"method": "r²SCAN", "program": "our DFT code", "energy_above_hull_meV_per_atom": 0, "magnetic_order_without_4f_moments": "none"}, "notes_on_the_results": {"notes": ["Aligned by the mean electrostatic potential, HSE06's valence-band top lies 0.13 eV below r²SCAN's, and its conduction-band bottom 0.01 eV below r²SCAN's, whose bands overlap by 0.04 eV with the supercell's settings. Since its bands meet or nearly do, r²SCAN's edges needn't be the same states as HSE06's, so whatever rests on them is rough. Spin–orbit coupling is left out, and may narrow that gap by up to a few tenths of an eV. The 4f electrons of Sm are held in the core, so any band edge, level or trapping that they would bring is left out. Unless it is said below, a deep level stays put while those edges move, so its depth changes by that edge's shift.", "The level (0/−1) is shallow: no deeper state of its hole was found by a search that began in PBEsol, and a hydrogen-like model with a calculated band mass of 0.23 free-electron masses binds it by under 0.01 eV. The level (−1/−2) is shallow: no deeper state of its hole was found by a search that began in PBEsol, and a hydrogen-like model with a calculated band mass of 0.23 free-electron masses binds it by roughly 0.018 eV. The level (−2/−3) is shallow: no deeper state of its hole was found by a search that began in PBEsol, and a hydrogen-like model with a calculated band mass of 0.23 free-electron masses binds it by roughly 0.04 eV.", "At a charge of −3, its 6 nearest Sb (at first 3.21 Å away) move about 0.05 Å outwards, and its 8 nearest Li (at first 3.64 to 3.68 Å away) move by 0.1 to 0.3 Å inwards.", "With the Fermi level at the conduction-band bottom, Li on Sm's site and a distant vacancy of Li together cost 1.1 eV less, so there this vacancy may turn into such a pair.", "With the Fermi level at the valence-band top, the formation energy is 3.69 eV at a charge of +1. By these runs that charge is never stable, and in a larger cell the defect may not keep it.", "The level (0/−1) lies so near the conduction-band bottom that the charge −1 may not be stable. The level (−1/−2) lies so near the conduction-band bottom that the charge −2 may not be stable. The level (−2/−3) lies so near the conduction-band bottom that the charge −3 may not be stable. With so narrow a gap in r²SCAN the bands are far from parabolic, so the band mass is rough, and so is a shallow level's depth.", "The remaining notes are on the crystal's structure and ground state.", "The ground state's bands, in r²SCAN, touch or overlap only slightly, and that functional can close a real gap."]}, "run_times": {"this_property": ["Our DFT code, r²SCAN single point, 2 runs (6 atoms): 6 s (100 k-points) and 9 s (320 k-points) on 4 vCPUs (Intel Xeon).", "Our DFT code, HSE06 single point (6 atoms, 144 k-points): 17 s on 16 vCPUs (AMD EPYC).", "Our DFT code, r²SCAN single point with band energies (6 atoms, 196 k-points, bands at 4 k-points): 7 s on 4 vCPUs (Intel Xeon).", "Our DFT code, r²SCAN DFPT permittivity and Born charges with their ground state, stopped by an error (6 atoms, 75 k-points): 16 s on 16 vCPUs (AMD EPYC).", "Our DFT code, HSE06 DFPT permittivity and Born charges with their ground state (6 atoms, 75 k-points): 8.2 min on 16 vCPUs (AMD EPYC).", "Our DFT code, r²SCAN DFPT Γ-point phonons with their ground state (6 atoms, 75 k-points): 5.8 min on 4 vCPUs (Intel Xeon).", "pydefect, finite-size charge corrections, 12 runs: 2 to 3 s each on 4 vCPUs, summing to 26 s.", "Its runs, timed or not, include those on the perfect crystal, and any on an element, but not those behind its hull of competing phases."]}}